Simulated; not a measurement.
{"formula": "CaGa2GeO6", "space_group": "C2/c", "property": "infrared spectrum", "method": {"name": "r²SCAN, from the harmonic vibrations at Γ and the Born charges", "program": "dft", "known_error": "In our tests of r²SCAN on 200 measured infrared and Raman lines of 41 crystals, half of the frequencies were within 1.6% and nine in ten within 7%, soft ones worst, but no intensity was compared with a measurement."}, "notes": ["By symmetry, the optical modes are 14Ag + 16Bg, seen in Raman spectra alone; and 13Au + 14Bu, seen in infrared spectra alone.", "Only a few kinds of bond are examined in naming a mode's motion, so it may also stretch others.", "The lines are at their harmonic, transverse frequencies, and a negative one is imaginary. Stability away from Γ wasn't calculated. Intensities are areas, averaged over directions and for a mole of the formula as it's written. A relative one has the largest as 100, and is null where symmetry forbids the line. Brackets give the direction of the field that is absorbed. Only the main shares of the kinetic energy are given.", "The remaining notes are on the crystal's structure and ground state.", "The gap in r²SCAN is typically 20 to 30% too narrow, by our tests."], "caution": "Some of these results are doubtful; see the notes after them.", "values": {"infrared_active_lines": 27, "strongest_line_cm-1": null, "as_calculated_for_the_unstable_structure": {"strongest_line_cm-1": 680, "its_intensity_km_per_mol": 647, "total_intensity_km_per_mol": 5964, "highest_polar_longitudinal_frequency_cm-1": 871, "lines": [{"frequency_cm-1": -36, "symmetry": "Bg", "relative_intensity": null, "raman_active": true, "kinetic_energy": "Ca 67%, O 23%"}, {"frequency_cm-1": 51, "symmetry": "Bu (⊥ b)", "relative_intensity": 27, "raman_active": false, "kinetic_energy": "Ca 74%, O 16%"}, {"frequency_cm-1": 118, "symmetry": "Bg", "relative_intensity": null, "raman_active": true, "kinetic_energy": "Ge 42%, O 28%, Ca 26%"}, {"frequency_cm-1": 122, "symmetry": "Bu (⊥ b)", "relative_intensity": 0, "raman_active": false, "kinetic_energy": "O 48%, Ga 39%"}, {"frequency_cm-1": 135, "symmetry": "Bg", "relative_intensity": null, "raman_active": true, "kinetic_energy": "Ge 45%, Ga 37%, O 16%"}, {"frequency_cm-1": 151, "symmetry": "Au (∥ b)", "relative_intensity": 0, "raman_active": false, "kinetic_energy": "Ga 46%, O 34%"}, {"frequency_cm-1": 151, "symmetry": "Ag", "relative_intensity": null, "raman_active": true, "kinetic_energy": "Ga 45%, Ge 40%"}, {"frequency_cm-1": 153, "symmetry": "Bu (⊥ b)", "relative_intensity": 0, "raman_active": false, "kinetic_energy": "Ga 54%, O 20%, Ge 16%"}, {"frequency_cm-1": 160, "symmetry": "Bg", "relative_intensity": null, "raman_active": true, "kinetic_energy": "Ga 42%, O 36%"}, {"frequency_cm-1": 177, "symmetry": "Ag", "relative_intensity": null, "raman_active": true, "kinetic_energy": "Ca 56%, Ga 30%"}, {"frequency_cm-1": 195, "symmetry": "Bg", "relative_intensity": null, "raman_active": true, "kinetic_energy": "Ga 61%, O 31%"}, {"frequency_cm-1": 206, "symmetry": "Ag", "relative_intensity": null, "raman_active": true, "kinetic_energy": "Ga 76%"}, {"frequency_cm-1": 211, "symmetry": "Au (∥ b)", "relative_intensity": 0, "raman_active": false, "kinetic_energy": "Ga 36%, O 32%, Ge 21%"}, {"frequency_cm-1": 221, "symmetry": "Bg", "relative_intensity": null, "raman_active": true, "kinetic_energy": "Ga 54%, O 38%"}, {"frequency_cm-1": 221, "symmetry": "Bu (⊥ b)", "relative_intensity": 26, "raman_active": false, "kinetic_energy": "Ga 43%, O 34%, Ge 18%"}, {"frequency_cm-1": 231, "symmetry": "Au (∥ b)", "relative_intensity": 12, "raman_active": false, "kinetic_energy": "Ca 52%, Ga 32%"}, {"frequency_cm-1": 237, "symmetry": "Bu (⊥ b)", "relative_intensity": 20, "raman_active": false, "kinetic_energy": "O 67%, Ca 20%"}, {"frequency_cm-1": 245, "symmetry": "Au (∥ b)", "relative_intensity": 8, "raman_active": false, "kinetic_energy": "O 60%, Ga 24%"}, {"frequency_cm-1": 261, "symmetry": "Ag", "relative_intensity": null, "raman_active": true, "kinetic_energy": "O 60%, Ga 40%"}, {"frequency_cm-1": 263, "symmetry": "Bg", "relative_intensity": null, "raman_active": true, "kinetic_energy": "O 70%"}, {"frequency_cm-1": 273, "symmetry": "Ag", "relative_intensity": null, "raman_active": true, "kinetic_energy": "Ga 29%, Ca 27%, Ge 23%"}, {"frequency_cm-1": 290, "symmetry": "Ag", "relative_intensity": null, "raman_active": true, "kinetic_energy": "O 59%, Ga 35%"}, {"frequency_cm-1": 291, "symmetry": "Bu (⊥ b)", "relative_intensity": 40, "raman_active": false, "kinetic_energy": "Ge 36%, O 32%, Ca 31%"}, {"frequency_cm-1": 308, "symmetry": "Au (∥ b)", "relative_intensity": 42, "raman_active": false, "kinetic_energy": "O 58%, Ga 36%"}, {"frequency_cm-1": 315, "symmetry": "Bg", "relative_intensity": null, "raman_active": true, "kinetic_energy": "Ca 65%, O 23%"}, {"frequency_cm-1": 321, "symmetry": "Bu (⊥ b)", "relative_intensity": 96, "raman_active": false, "kinetic_energy": "O 75%, Ca 15%"}, {"frequency_cm-1": 324, "symmetry": "Au (∥ b)", "relative_intensity": 0, "raman_active": false, "kinetic_energy": "O 60%, Ga 33%"}, {"frequency_cm-1": 330, "symmetry": "Ag", "relative_intensity": null, "raman_active": true, "kinetic_energy": "O 90%"}, {"frequency_cm-1": 344, "symmetry": "Bu (⊥ b)", "relative_intensity": 14, "raman_active": false, "kinetic_energy": "O 68%, Ga 19%"}, {"frequency_cm-1": 351, "symmetry": "Bg", "relative_intensity": null, "raman_active": true, "kinetic_energy": "O 59%, Ga 26%"}, {"frequency_cm-1": 380, "symmetry": "Bg", "relative_intensity": null, "raman_active": true, "kinetic_energy": "O 98%", "motion": "stretches Ga–O"}, {"frequency_cm-1": 395, "symmetry": "Bu (⊥ b)", "relative_intensity": 78, "raman_active": false, "kinetic_energy": "O 77%, Ga 20%", "motion": "stretches Ga–O"}, {"frequency_cm-1": 404, "symmetry": "Ag", "relative_intensity": null, "raman_active": true, "kinetic_energy": "O 93%"}, {"frequency_cm-1": 416, "symmetry": "Ag", "relative_intensity": null, "raman_active": true, "kinetic_energy": "O 83%, Ga 17%"}, {"frequency_cm-1": 418, "symmetry": "Bg", "relative_intensity": null, "raman_active": true, "kinetic_energy": "O 73%, Ge 18%"}, {"frequency_cm-1": 423, "symmetry": "Au (∥ b)", "relative_intensity": 40, "raman_active": false, "kinetic_energy": "O 81%, Ga 19%"}, {"frequency_cm-1": 423, "symmetry": "Bu (⊥ b)", "relative_intensity": 32, "raman_active": false, "kinetic_energy": "O 82%, Ga 15%", "motion": "stretches Ga–O"}, {"frequency_cm-1": 438, "symmetry": "Au (∥ b)", "relative_intensity": 8, "raman_active": false, "kinetic_energy": "O 87%"}, {"frequency_cm-1": 446, "symmetry": "Au (∥ b)", "relative_intensity": 37, "raman_active": false, "kinetic_energy": "O 82%"}, {"frequency_cm-1": 458, "symmetry": "Bg", "relative_intensity": null, "raman_active": true, "kinetic_energy": "O 59%, Ga 37%"}, {"frequency_cm-1": 476, "symmetry": "Au (∥ b)", "relative_intensity": 7, "raman_active": false, "kinetic_energy": "O 84%, Ga 15%"}, {"frequency_cm-1": 481, "symmetry": "Ag", "relative_intensity": null, "raman_active": true, "kinetic_energy": "O 94%", "motion": "stretches Ga–O"}, {"frequency_cm-1": 490, "symmetry": "Bu (⊥ b)", "relative_intensity": 57, "raman_active": false, "kinetic_energy": "O 65%, Ge 27%"}, {"frequency_cm-1": 516, "symmetry": "Ag", "relative_intensity": null, "raman_active": true, "kinetic_energy": "O 88%"}, {"frequency_cm-1": 521, "symmetry": "Bg", "relative_intensity": null, "raman_active": true, "kinetic_energy": "O 78%"}, {"frequency_cm-1": 629, "symmetry": "Bu (⊥ b)", "relative_intensity": 96, "raman_active": false, "kinetic_energy": "O 87%", "motion": "stretches Ga–O"}, {"frequency_cm-1": 656, "symmetry": "Bg", "relative_intensity": null, "raman_active": true, "kinetic_energy": "O 91%", "motion": "stretches Ga–O"}, {"frequency_cm-1": 680, "symmetry": "Au (∥ b)", "relative_intensity": 100, "raman_active": false, "kinetic_energy": "O 93%", "motion": "stretches Ga–O"}, {"frequency_cm-1": 705, "symmetry": "Ag", "relative_intensity": null, "raman_active": true, "kinetic_energy": "O 92%", "motion": "stretches Ga–O"}, {"frequency_cm-1": 718, "symmetry": "Bu (⊥ b)", "relative_intensity": 84, "raman_active": false, "kinetic_energy": "O 89%", "motion": "stretches Ge–O"}, {"frequency_cm-1": 741, "symmetry": "Ag", "relative_intensity": null, "raman_active": true, "kinetic_energy": "O 88%", "motion": "stretches Ge–O and Ga–O"}, {"frequency_cm-1": 755, "symmetry": "Bg", "relative_intensity": null, "raman_active": true, "kinetic_energy": "O 92%", "motion": "stretches Ga–O and Ge–O"}, {"frequency_cm-1": 795, "symmetry": "Au (∥ b)", "relative_intensity": 20, "raman_active": false, "kinetic_energy": "O 92%", "motion": "stretches Ga–O and Ge–O"}, {"frequency_cm-1": 813, "symmetry": "Bg", "relative_intensity": null, "raman_active": true, "kinetic_energy": "O 86%", "motion": "stretches Ge–O"}, {"frequency_cm-1": 823, "symmetry": "Au (∥ b)", "relative_intensity": 19, "raman_active": false, "kinetic_energy": "O 98%", "motion": "stretches Ge–O and Ga–O"}, {"frequency_cm-1": 826, "symmetry": "Bu (⊥ b)", "relative_intensity": 58, "raman_active": false, "kinetic_energy": "O 86%", "motion": "stretches Ge–O"}, {"frequency_cm-1": 832, "symmetry": "Ag", "relative_intensity": null, "raman_active": true, "kinetic_energy": "O 98%", "motion": "stretches Ga–O and Ge–O"}]}}, "structure": {"cell": {"a": 8.932, "b": 10.875, "c": 5.921, "beta": 115.54}, "sites": [["Ca", "4e", 0, 0.1043, 0.25], ["Ga", "8f", 0.132, 0.4216, 0.1642], ["Ge", "4e", 0, 0.8087, 0.25], ["O", "8f", 0.0987, 0.2581, 0.0459], ["O", "8f", 0.1221, 0.4402, 0.4727], ["O", "8f", 0.1279, 0.084, 0.6896]], "relaxed_in": "r²SCAN", "starting_structure": "a calculated one from the Alexandria database"}, "ground_state": {"method": "r²SCAN", "program": "dft", "energy_above_hull_meV_per_atom": 91, "magnetic_order": "none"}, "notes_on_the_results": {"notes": ["The second strongest line, at 629 cm⁻¹, is 96% as strong as the strongest, so a small error could make them change places. No line or strength counts as a value, since the structure is unstable.", "The Born charges, as means over directions and each element's atoms, are 2.43 for Ca, 2.97 for Ga, 3.15 for Ge and −1.92 for O. A line's dipole needn't follow from the mean Born charges, since their principal values run from −2.72 to −1.27 for O.", "An imaginary frequency means that in r²SCAN the crystal would distort along that vibration. Moving the atoms along the vibration at 36i cm⁻¹ would lower the space group to P-1."]}, "run_times": {"this_property": ["r²SCAN DFPT Γ-point phonons, permittivity and Born charges with their ground state (20 atoms, 36 k-points, further k-points of its own for the field's response): 60 s on 16 vCPUs (Intel Xeon)."]}}